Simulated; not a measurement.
{"formula": "AgInP2Se6", "space_group": "P-31c", "property": "point defect", "of": {"defect": "N on Se's site"}, "method": {"name": "r²SCAN+rVV10 supercell at one k-point, searched from several starting structures in PBEsol, corrected for its size, and set against HSE06's band edges", "program": "VASP 6.6.1, with our DFT code for the band edges and the permittivity, and pydefect 0.10.1 for the correction", "known_error": "Twenty-four acceptors' levels were 0.26 eV from measured ones on average, and mostly too deep; formation energies were 0.5 eV off for Schottky and Frenkel pairs, nearly all in halides, and a like calculation of neutral oxygen vacancies was 0.8 eV off."}, "notes": ["Charges from +1 to −3 were calculated, in a supercell of 60 atoms whose images lie 11.2 Å apart. There, at one mean-value k-point, away from Γ, VASP relaxed 15 defect structures with PBEsol, and then, with r²SCAN+rVV10, the best at each charge that the defect held. A relaxation stops, often at its first step in the second functional, once it is predicted to gain under 4 meV more in the first or 8 meV in the second, and that gain is counted. One that runs out of steps may have up to 50 meV left. The size correction (after Kumagai and Oba) uses a static permittivity of 6.7 to 16.1 by axis.", "Only the nearest neighbours are listed, so longer bonds may be left out.", "The remaining notes are on the crystal's structure and ground state.", "r²SCAN+rVV10 puts Cu's and Ag's filled d levels too high, so such a compound's gap is typically 0.6 to 1.1 eV too narrow, and can close."], "caution": "Some of these results are doubtful; see the notes after them.", "structure": {"cell": {"a": 6.492, "c": 13.416}, "sites": [["Ag", "2c", "1/3", "2/3", 0.25], ["In", "2a", 0, 0, 0.25], ["P", "4f", "1/3", "2/3", 0.6656], ["Se", "12i", 0.0159, 0.3373, 0.6183]], "relaxed_in": "r²SCAN+rVV10", "starting_structure": "a measured one from the Crystallography Open Database"}, "values": {"stable_charges": null, "transition_levels": null, "formation_energy_with_fermi_level_at_valence_band_top_eV": null, "formation_energy_with_fermi_level_in_mid_gap_eV": null}, "ground_state": {"method": "r²SCAN+rVV10", "program": "our DFT code", "energy_above_hull_meV_per_atom": 0, "magnetic_order": "none"}, "notes_on_the_results": {"notes": ["The band edges are HSE06's, by our DFT code, 1.4 eV apart. Aligned by the mean electrostatic potential, HSE06's valence-band top lies 0.35 eV below r²SCAN+rVV10's, and its conduction-band bottom 0.18 eV above r²SCAN+rVV10's, whose gap is 0.91 eV with the supercell's settings. Unless it is said below, a deep level stays put while those edges move, so its depth changes by that edge's shift.", "The defect's levels aren't settled, since at a charge of −3 the whole cell rearranged. Started from the same rearrangement, the perfect supercell gains nothing that matters in PBEsol, so the rearrangement is the defect's own, and reaches too far for this cell.", "The study goes on without counting those runs of the defect, so none of the numbers below is settled. That leaves no calculated state at a charge of −3, though one there may be stable. It may lie far lower, so any formation energy below may be far too high, and any charge beyond those that were calculated is a guess. As the Fermi level rises through the gap, the defect's charge goes from 0 to −1. (0/−1) lies 0.51 eV above the valence-band top and 0.94 eV below the conduction-band bottom: its hole traps itself on and around one Ag (one with 6 Se neighbours). That comes from the closed shell's own orbital, counted from the band edge, which avoids the self-interaction that spreads such a carrier. This level moves with that edge, so HSE06's shift is no part of its depth. In our tests a carrier that spreads this far over its neighbours came out 0.2 to 0.3 eV too deep in a cell of the usual size.", "At a charge of −1, it has 1 P at 1.57 Å, where Se had 1 P at 2.19 Å, and lies 0.6 Å off the site, and one Ag atom has moved 1.3 Å towards the defect's site. At a charge of 0 the defect has the trapped hole. 34% of its orbital is on one Ag, with 48% in all on four Se nearby. The Ag's 6 bonds to Se, of 2.77 to 3.12 Å, change by between −0.24 and +0.21 Å. The Ag moves 0.19 Å relative to those neighbours.", "Formation energy, not settled: 2.12 eV with the Fermi level in mid-gap (2.33 eV at the valence-band top and 1.40 eV at the conduction-band bottom), under the conditions of growth that favour the defect most, with chemical potentials, counted from the elements at 0 K, of −1.03 eV for N and −0.28 eV for Se, in equilibrium with N₂ gas at 1000 K and 1 bar, solid Ag₃P₁₁ from the Materials Project, solid AgIn₃Se₅ (structure by analogy) and solid AgInSe₂ from the Materials Project.", "At a charge of 0 the defect can capture an electron from the conduction-band bottom, which frees 0.94 eV. Its luminescence isn't settled, since its levels aren't, so these numbers are only for information. The atoms then move, by 4.9 amu^½ Å in mass-weighted distance, and give 0.29 eV to phonons, so the emission peaks at 0.65 eV. Of that relaxation, 0.11 eV is the correction for the cell's size, mostly for the ions' polarisation beyond it. The motion and its forces are only those within the cell. By the forces that set off that motion, the phonons' mean energy is 27 meV, and so the Huang–Rhys factor is 11. That makes the band 0.21 eV wide at half its height in the cold, and 0.30 eV at 300 K. The two states' parabolas cross 0.37 eV up, which is the classical barrier to capture without light. Any error in HSE06's gap passes into these energies.", "At a charge of −3 at least one starting structure didn't settle, or rearranged the whole cell, and is left out.", "These further numbers aren't settled. A state at a charge of −3 isn't counted, since the whole cell rearranged. If it is counted, then by r²SCAN+rVV10's own states, at +1, 0, −1 and −3, without the trapped one, the uncounted state at a charge of −3 misses being stable by 1.04 eV. A carrier in a wide orbital is counted from its band edge there, and moves with it from r²SCAN to HSE06. The energy of so spread an electron depends on the cell. At its one k-point, the perfect crystal's lowest empty level lies 0.65 eV above the conduction-band bottom."]}, "run_times": {"this_property": ["Our DFT code, r²SCAN single point, 2 runs (20 atoms): 15 s (32 k-points) and 25 s (108 k-points) on 4 vCPUs (AMD EPYC).", "Our DFT code, r²SCAN single point with band energies, 5 runs (20 atoms, 75 k-points): from 8 s (bands at 15 k-points) to 16 s (bands at 55 k-points) on 16 vCPUs (AMD EPYC), summing to 51 s.", "Our DFT code, HSE06 single point with band energies (20 atoms, 48 k-points, bands at 2 k-points): 2.8 min on 32 vCPUs (AMD EPYC).", "Our DFT code, HSE06 single point (20 atoms, 48 k-points): 3.5 min on 16 vCPUs (AMD EPYC).", "Our DFT code, r²SCAN single point with band energies (20 atoms, 48 k-points, bands at 4 k-points): 24 s on 4 vCPUs (AMD EPYC).", "Our DFT code, r²SCAN DFPT Γ-point phonons, permittivity and Born charges with their ground state (20 atoms, 75 k-points, further k-points of its own for the field's response): 3.4 min on 16 vCPUs (AMD EPYC).", "pydefect, finite-size charge corrections, 32 runs: 2 to 5 s each on 4 vCPUs (AMD EPYC), summing to 1.7 min.", "Its runs, timed or not, include those on the perfect crystal, and any on an element, but not those behind its hull of competing phases."]}}